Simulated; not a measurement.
{"title": "Selective deposition: a molecule's loss from a full layer of AcOH [acetic acid] on amorphous Al₂O₃ with 7.2 OH per nm², by H₂ [hydrogen]", "notation": "A star marks what is bound to the surface. Where an atom or a bond is called the face's, it may be the layer's.", "scope": "Only a few sorts of loss were searched, and “the by-product” is whatever leaves the layer. No other isomer of what leaves was searched.", "series": [{"series": "Selective deposition: a molecule's loss from a layer of AcOH [acetic acid] on each surface, by H₂ [hydrogen]", "what_changes": "the surface"}, {"series": "Selective deposition: a molecule's loss from a layer of each inhibitor on amorphous Al₂O₃ with 7.2 OH per nm², by H₂ [hydrogen]", "what_changes": "the inhibitor"}, {"series": "Selective deposition: a molecule's loss from a layer of AcOH [acetic acid] on amorphous Al₂O₃ with 7.2 OH per nm², by each co-reactant", "what_changes": "the co-reactant"}], "method": {"slab": "The slab was cut from a glass that the learned potential PET-MAD-S 1.6 quenched from the melt, and that r²SCAN+rVV10 relaxed to zero stress. Its lower part is held, and carries three split water molecules. That potential placed the water, and annealed the slab, and r²SCAN+rVV10 then chose among several forms. It carries a layer of C₂H₃O₂ from AcOH, held by O–Al bonds, in place of some of the face's OH (AcOH + OH* → C₂H₃O₂* + H₂O), with 6 in the cell, or 5.4 per nm². Learned potentials proposed that packing, and it's full by our own criterion. For each sort of loss up to three molecules were tried, from the half that the potential finds better held (or the nearest pairs, for a disulfide), and the easiest is given. A weaker one may go sooner, and the last ones later. For this record DFT relaxed all but the 52 held atoms of the slab's 141 (Al₃₆C₁₂H₂₆O₆₇), in a periodic cell of 10.36 by 10.70 Å at 90° (1.11 nm²) that is 30 Å high.", "dft": "Plane-wave PAW DFT, with a cutoff of 540 eV (around which the plane waves fade out), the Γ point alone, Gaussian smearing of 0.01 eV and a dipole correction. Each gas is one molecule in a box, at the same cutoff. Structures were converged on r²SCAN+rVV10's own forces, to 0.03 eV/Å unless a doubt says otherwise, by our optimiser, in which a learned potential only chooses the next point. Each energy is then a single point with a search for lower electronic states, magnetic ones included. The values in HSE06-D3(BJ), optB88-vdW, rev-vdW-DF2 and ωB97M-V are such single points on r²SCAN+rVV10's structures, and not those methods' own minima or saddles.", "search_for_poses": "The bound state is the lowest unreacted one that the searches for reactions met, so only places near the reacting sites were tried.", "search_for_reactions": "The sorts of reaction were chosen by rule, from the molecule's groups and the face's sites. Each was searched with the potential PET-MAD (PET-MAD-S 1.6, learned from r²SCAN without spin), with D3(BJ) added, from many docked starts at a few sites of each kind, by climbing from half-made bonds and by driving them. DFT followed the likeliest paths of the likeliest sorts, going by their tops and by how firmly their products are held. A product is its own path's, and a lower one may lie at another site. A saddle has a negative curvature in DFT, and was followed down on both sides. No barrier was searched for between the gas, the bound state and a path's own start. A lower path, or another reaction altogether, may exist.", "warnings": "The optimiser's points go through the program's interface for dynamics, which can warn of a trajectory's energy whenever the search jumps to an unrelated structure. A real change of electronic state at a given structure shows against its single point, and is then listed as a doubt.", "states": "All of these are r²SCAN+rVV10's, unless a key names another method. An atom's number is its place in the cell, and a bonded neighbour is any atom within about 1.3 times the sum of the covalent radii, which at a saddle can be a mere contact. Energies count from the surface before the step, with any arriving gas far away. An imaginary wavenumber is from DFT's curvature along a direction that the optimiser's model gave, so its size is a lower limit. A slab's gap and edges are those of the whole thin slab at its k-points, surface states and underside included, so they aren't the material's own. Where a molecule has no bound empty level, its LUMO is a state of its box. The dipole is the whole cell's, and is positive where its positive end is on top. Lists of vibrations hold the other atoms still, and so can give a smaller imaginary one. Positions are those of the molecule and the atoms that hold it, with the vacuum along +z."}, "known_errors": ["This method's transition states missed our check against measurements: r²SCAN+rVV10 put 18 of 19, mostly of small molecules on silicon and metals, lower against the gas than experiments do, and was off by 0.38 eV on average (76% of their mean size, or 3.7 decades in a rate at 250 °C), and rev-vdW-DF2 by 0.30 eV (59%). A second check judged r²SCAN+rVV10's mean errors by pass marks that we fixed beforehand. Its measurements are mostly of small molecules, and its desorptions mostly of weakly bound ones, near 200 K. The 55 free-energy barriers to desorption from metals were 22% off, mostly too high, which passes, but is no better than guessing one value for all (rev-vdW-DF2 was 30% off, mostly too low, and misses). Without Au and Ag r²SCAN+rVV10's error is 32%, which would miss. The 31 on bare oxides and graphite were 18% off, which passes (rev-vdW-DF2 was 29% off, and misses). The 20 prefactors of desorption were 1.5 decades off, mostly too high, which only just passes, but is no better than guessing one value for all. The 16 free-energy barriers to a first reaction on metals were 26% off, mostly too low, which misses (rev-vdW-DF2 was 26% off, mostly too low, and misses). The 14 free-energy barriers to a layer's decomposition on metals were 51% off, mostly too high, which misses, and is no better than guessing one value for all (rev-vdW-DF2 was 50% off, and misses). The worst was four times too high, in a perfect layer that left its fragments no free site, and 3 more layers gave no value. The 10 chances that a precursor reacts at a collision were 4.2 decades off, too high in 8, which misses, and is no better than guessing one value for all (rev-vdW-DF2 was 4.0 decades off, too high in 8, and misses). About half of those references are our estimates from the dose that saturates a face, whereas the calculation is for its best site. The 12 chances that H₂ or CH₄ reacts at a collision with a metal were 1.6 decades off, too high in 12, which passes (rev-vdW-DF2 was 1.0 decades off, too high in 10, and passes). The 43 full layers' densities were 27% off, which misses. On metals the outcome was right for 42 of 43 molecules that react on heating, and 18 of 27 that leave whole, which misses. Another 5 of its slowest cases hadn't ended. No rate was checked for a precursor of Mo, Ru or Hf, on a native oxide, or for any precursor on a layer.", "Outside the rates, energies are electronic ones, extrapolated to no smearing, with no zero-point, thermal or entropy terms and no spin–orbit coupling. They hold for this slab and coverage, and the slab's size wasn't varied for this case.", "The layer is one small, perfect patch, and its neighbours' rearranging adds noise to every energy. A molecule beside a gap, a step or an earlier loss may go much sooner. One that has made further bonds to the face or to its neighbours, which this layer leaves out, may go much later.", "These are calculated steps on ideal slabs, and no forecast of whether or where a film grows, even where the methods agree. A rule that we built on such steps called 22 of 50 published cases of selective deposition rightly (44%), where always saying “no selectivity” gets 25.", "The Al₂O₃ slab isn't in its lowest form. The values here count from the slab as it was prepared, unless they say otherwise."], "doubts": ["This is one patch of 1.1 nm² of one glass, whose sites differ from each other and from other patches'.", "Some of these results are doubtful; see the notes after them."], "binding": {"reference": "The binding counts from another form of the surface, 0.28 eV below the prepared one in r²SCAN+rVV10, which was met in this search, so that the surface's own rearrangement isn't taken for binding. “The surface alone” below is that form, whose levels and dipole can differ from the prepared one's.", "value": {"quantity": "adsorption energy, which is negative where it binds. With its sign turned it's the barrier to desorption, if none lies in the way of adsorption", "eV": {"r²SCAN+rVV10": -0.09, "HSE06-D3(BJ)": -0.1, "optB88-vdW": -0.13, "rev-vdW-DF2": -0.09, "ωB97M-V": -0.12}, "agreement": "The slab's 5 methods with dispersion agree on the sign, and span 0.04 eV, about a value near zero."}, "held_by": "no bond or hydrogen bond, going by distances", "shortest_distances_Å": {"its H to the face's O": 2.73}, "states": {"the surface alone": {"bonded_neighbours_Å": {"O116": "C115 1.31, Al87 1.80", "O137": "C136 1.25, Al75 1.90"}, "bader_charges_e": {"O116": -1.39, "O137": -1.36}, "gap_eV": {"r²SCAN+rVV10": 4.34, "HSE06-D3(BJ)": 5.64}, "band_edges_from_the_vacuum_eV": {"r²SCAN+rVV10": {"highest_filled": -5.88, "lowest_empty": -1.54}, "HSE06-D3(BJ)": {"highest_filled": -6.77, "lowest_empty": -1.13}}, "dipole_e_Å": 0.2}, "the free molecule": {"bonded_neighbours_Å": {"H142": "H143 0.74"}, "bader_charges_e": {"H142": 0.0}, "homo_lumo_gap_eV": {"r²SCAN+rVV10": 10.91, "HSE06-D3(BJ)": 11.49}}, "the bound molecule": {"bonded_neighbours_Å": {"O116": "C115 1.31, Al87 1.80", "O137": "C136 1.25, Al75 1.90", "H142": "H143 0.74"}, "bader_charges_e": {"O116": -1.39, "O137": -1.36, "H142": 0.02, "sum over the atoms from the gas": 0.0}, "gap_eV": {"r²SCAN+rVV10": 4.32, "HSE06-D3(BJ)": 5.61}, "dipole_e_Å": 0.17}}, "vibrations": {"method": "r²SCAN+rVV10, harmonic, with imaginary wavenumbers written as negative", "moving_atoms": "H2", "zero_point_energy_less_the_reactants_eV": 0.06, "wavenumbers_per_cm": [4373, 319, 231, 192, 144, 121]}, "positions_Å": "Al75 9.78 2.64 15.91; Al87 7.52 5.16 16.02; C115 5.99 5.66 17.96; O116 6.96 4.82 17.69; C136 7.82 1.80 17.81; O137 8.88 2.41 17.57; H142 9.44 4.66 19.00; H143 10.03 4.95 19.35"}, "reactions": [{"sort": "the group's replacement by the co-reactant", "equation": "C₂H₃O₂* + H₂ → AcOH + H*", "reacting_bonds": {"where_the_path's_search_began": "at an Al atom bonded to four O, for the third molecule that was tried", "bonds_to_form": ["H143–O117", "H142–Al87"], "bonds_to_break": ["H142–H143"], "bonds_free_to_break_or_stay": ["O116–Al87"]}, "outcome": "One saddle was found on the path.", "doubts": ["Some of these results are doubtful; see the notes after them."], "reference": "Its energies count from another form of the surface, 0.28 eV below the prepared one in r²SCAN+rVV10.", "values": [{"quantity": "barrier, from the bound molecule to the highest saddle", "eV": {"r²SCAN+rVV10": 1.35, "HSE06-D3(BJ)": 1.36, "optB88-vdW": 1.43, "rev-vdW-DF2": 1.35, "ωB97M-V": 1.54}, "agreement": "The slab's 5 methods with dispersion span 0.19 eV, or 14% of r²SCAN+rVV10's value."}, {"quantity": "energy of the highest saddle, from the reactants apart", "eV": {"r²SCAN+rVV10": 1.25, "HSE06-D3(BJ)": 1.26, "optB88-vdW": 1.31, "rev-vdW-DF2": 1.26, "ωB97M-V": 1.43}, "agreement": "The slab's 5 methods with dispersion agree on the sign, and span 0.18 eV, or 14% of r²SCAN+rVV10's value."}, {"quantity": "reaction energy with all the products on the surface, from the reactants apart", "eV": {"r²SCAN+rVV10": 1.2, "HSE06-D3(BJ)": 1.17, "optB88-vdW": 1.25, "rev-vdW-DF2": 1.21, "ωB97M-V": 1.27}, "agreement": "The slab's 5 methods with dispersion agree on the sign, and span 0.10 eV, or 8% of r²SCAN+rVV10's value."}, {"quantity": "reaction energy with the by-product in the gas, from the reactants apart", "eV": {"r²SCAN+rVV10": 1.91, "HSE06-D3(BJ)": 1.75, "optB88-vdW": 1.91, "rev-vdW-DF2": 1.73, "ωB97M-V": 1.89}, "agreement": "The slab's 5 methods with dispersion agree on the sign, and span 0.18 eV, or 9% of r²SCAN+rVV10's value."}, {"quantity": "desorption energy of the by-product, which includes the surface's relaxation afterwards, with no barrier searched for", "eV": {"r²SCAN+rVV10": 0.71, "HSE06-D3(BJ)": 0.57, "optB88-vdW": 0.66, "rev-vdW-DF2": 0.52, "ωB97M-V": 0.61}, "agreement": "The slab's 5 methods with dispersion agree on the sign, and span 0.19 eV, or 27% of r²SCAN+rVV10's value."}], "states": [{"state": "the path's start", "is": "a minimum", "energy_eV": 0.22, "lengths_Å": {"H143–O117": 2.98, "H142–Al87": 4.2, "H142–H143": 0.75, "O116–Al87": 1.73}}, {"state": "the saddle", "is": "a saddle", "energy_eV": 1.25, "lengths_Å": {"H143–O117": 1.24, "H142–Al87": 1.73, "H142–H143": 0.97, "O116–Al87": 1.97}, "angles_deg": {"H142–H143–O117": 173, "H143–H142–Al87": 111, "O116–Al87–H142": 85}, "imaginary_wavenumber_per_cm": 533, "bonded_neighbours_Å": {"Al87": "H142 1.73, O88 1.77, O71 1.80, O81 1.83, O116 1.97", "O116": "C115 1.27, Al87 1.97", "O117": "H143 1.24, C115 1.27", "H142": "H143 0.97, Al87 1.73", "H143": "H142 0.97, O117 1.24"}, "bader_charges_e": {"Al87": 2.57, "O116": -1.36, "O117": -1.2, "H142": -0.57, "H143": 0.45}, "gap_eV": {"r²SCAN+rVV10": 4.37, "HSE06-D3(BJ)": 5.68}, "dipole_e_Å": 0.14}, {"state": "the path's end", "is": "a minimum", "energy_eV": 1.2, "lengths_Å": {"H143–O117": 1.05, "H142–Al87": 1.64, "H142–H143": 1.23, "O116–Al87": 2.14}, "bonded_neighbours_Å": {"Al87": "H142 1.64, O88 1.77, O71 1.81, O81 1.83, O116 2.14", "O116": "C115 1.24, Al87 2.14", "O117": "H143 1.05, C115 1.30", "H142": "Al87 1.64", "H143": "O117 1.05"}, "bader_charges_e": {"Al87": 2.55, "O116": -1.33, "O117": -1.2, "H142": -0.7, "H143": 0.57}, "gap_eV": {"r²SCAN+rVV10": 4.41, "HSE06-D3(BJ)": 5.75}, "dipole_e_Å": 0.24, "other_bonds_since_the_reactants": "Al87–C115 parted"}, {"state": "the surface after the step", "is": "a minimum", "lengths_Å": {"H142–Al87": 1.59}, "bonded_neighbours_Å": {"Al87": "H142 1.59, O88 1.73, O71 1.81, O81 1.82", "H142": "Al87 1.59"}, "bader_charges_e": {"Al87": 2.51, "H142": -0.77}, "gap_eV": {"r²SCAN+rVV10": 4.19, "HSE06-D3(BJ)": 5.47}, "band_edges_from_the_vacuum_eV": {"r²SCAN+rVV10": {"highest_filled": -5.93, "lowest_empty": -1.74}, "HSE06-D3(BJ)": {"highest_filled": -6.83, "lowest_empty": -1.36}}, "dipole_e_Å": 0.06}, {"state": "the leaving gas", "is": "a molecule of C₂H₄O₂", "lengths_Å": {"H143–O117": 0.97}, "bonded_neighbours_Å": {"O116": "C115 1.20", "O117": "H143 0.97, C115 1.36", "H143": "O117 0.97"}, "bader_charges_e": {"O116": -1.23, "O117": -1.15, "H143": 0.59}, "homo_lumo_gap_eV": {"r²SCAN+rVV10": 6.05, "HSE06-D3(BJ)": 7.23}}], "vibrations_at_its_top": {"method": "r²SCAN+rVV10, harmonic, with imaginary wavenumbers written as negative", "moving_atoms": "C2H5AlO2", "zero_point_energy_less_the_reactants_eV": 0.14, "wavenumbers_per_cm": [3156, 3103, 3028, 1969, 1714, 1580, 1482, 1469, 1444, 1374, 1270, 1247, 1064, 1038, 952, 707, 620, 548, 527, 489, 445, 324, 245, 218, 193, 154, 103, 87, 60, -506]}, "positions_Å": {"the saddle": "O71 8.48 6.69 15.88; O81 6.13 4.85 14.96; Al87 7.50 5.20 16.13; O88 8.66 4.03 15.50; C114 4.36 6.66 18.62; C115 5.65 6.05 18.22; O116 6.10 6.25 17.05; O117 6.25 5.31 19.06; H118 3.63 5.86 18.72; H119 4.01 7.38 17.88; H120 4.46 7.13 19.61; H142 7.81 4.53 17.70; H143 7.16 4.85 18.35", "the surface after the step": "O71 8.37 6.72 15.81; O81 6.11 4.89 14.98; Al87 7.53 5.14 16.09; O88 8.70 4.01 15.49; H142 7.04 5.08 17.60"}, "notes_on_the_results": {"doubts": ["The search met a form of the surface 0.28 eV below the one that it began from, and energies count from the lower. A state that doesn't share that form may be too high by about as much."]}}], "rates": {"about": "Rates are by transition-state theory, from each named method's energies on r²SCAN+rVV10's structures, with a value for each temperature. The spread is the range of the methods' logarithms. rev-vdW-DF2 and optB88-vdW are close kin, so their agreement shows little. Gases are ideal, with their translation, rigid rotation, symmetry number and spin. Calculated vibrations are r²SCAN+rVV10's harmonic ones, of the whole molecule and of the surface's light atoms that it engages. A small imaginary one counts as real, and any under 50 cm⁻¹ is raised to that. Every site is taken to cover 0.2 nm², to match the calculated one, to ignore its neighbours and to trap each molecule that strikes it while it's empty. Desorption follows from that by detailed balance. “At once” marks a constant over kT/h, about 10¹³ s⁻¹, where this theory fails and no spread is given. A reaction's rate is how fast an unreacted site is converted for good, if that were its only reaction. A layer's group that leaves as a molecule counts as lost only once it's in the gas. The rate includes the wait for a molecule, so it can't exceed the collisions, and methods that all reach that limit may still differ on the barrier. Tunnelling, other conformers and a weakly bound molecule's free gliding are left out, so the spread isn't the whole error. These are single steps on an ideal face, and not rates of growth.", "celsius": [150, 250, 350, 450], "gas_pressure_Pa": 10, "log10_collisions_with_a_site_per_second": [5.3, 5.2, 5.2, 5.1], "the_whole_molecule": {"vibrations": "calculated", "entropy_of_adsorption_J_per_mol_K_at_250_C_and_1_bar": -78, "desorption": {"log10_rate_constant_per_second": {"r²SCAN+rVV10": ["at once", "at once", 13.0, 13.0], "rev-vdW-DF2": ["at once", "at once", 13.1, 13.0], "optB88-vdW": [12.6, 12.7, 12.8, 12.8], "HSE06-D3(BJ)": ["at once", 13.0, 13.0, 13.0], "ωB97M-V": [12.7, 12.8, 12.8, 12.8], "spread": [null, null, 0.3, 0.2]}}, "log10_share_of_sites_taken_if_it_did_not_react": {"r²SCAN+rVV10": [-7.8, -7.8, -7.9, -7.9], "rev-vdW-DF2": [-7.8, -7.9, -7.9, -7.9], "optB88-vdW": [-7.4, -7.5, -7.6, -7.6], "HSE06-D3(BJ)": [-7.7, -7.8, -7.8, -7.8], "ωB97M-V": [-7.5, -7.6, -7.7, -7.7], "spread": [0.4, 0.4, 0.3, 0.3]}}, "reactions": [{"equation": "C₂H₃O₂* + H₂ → AcOH + H*", "vibrations": "calculated", "over_its_transition_state_from_the_bound_molecule": {"log10_prefactor_per_second_at_250_C": 10.3, "arrhenius_activation_energy_eV_at_250_C": {"r²SCAN+rVV10": 1.33, "rev-vdW-DF2": 1.34, "optB88-vdW": 1.42, "HSE06-D3(BJ)": 1.35, "ωB97M-V": 1.53}, "log10_rate_constant_per_second": {"r²SCAN+rVV10": [-5.6, -2.6, -0.5, 1.0], "rev-vdW-DF2": [-5.7, -2.6, -0.5, 0.9], "optB88-vdW": [-6.6, -3.4, -1.2, 0.4], "HSE06-D3(BJ)": [-5.8, -2.7, -0.6, 0.9], "ωB97M-V": [-8.0, -4.5, -2.1, -0.4], "spread": [2.4, 1.9, 1.6, 1.4]}}, "log10_reverse_rate_constant_per_second": {"r²SCAN+rVV10": ["at once", "at once", "at once", "at once"], "rev-vdW-DF2": ["at once", "at once", "at once", "at once"], "optB88-vdW": ["at once", "at once", "at once", "at once"], "HSE06-D3(BJ)": [12.8, 12.9, 12.9, 13.0], "ωB97M-V": [12.1, 12.3, 12.4, 12.5]}, "desorption_of_its_by_product": {"log10_prefactor_per_second_at_250_C": 18.1, "arrhenius_activation_energy_eV_at_250_C": {"r²SCAN+rVV10": 0.63, "optB88-vdW": 0.58, "ωB97M-V": 0.53}, "log10_rate_constant_per_second": {"r²SCAN+rVV10": [10.6, 12.1, 13.0, "at once"], "rev-vdW-DF2": [12.9, "at once", "at once", "at once"], "optB88-vdW": [11.1, 12.5, "at once", "at once"], "HSE06-D3(BJ)": [12.2, "at once", "at once", "at once"], "ωB97M-V": [11.8, 13.0, "at once", "at once"], "spread": [2.3, null, null, null]}}, "log10_chance_that_a_colliding_molecule_reacts_before_it_leaves": {"r²SCAN+rVV10": [-21.3, -16.9, -14.0, -12.2], "rev-vdW-DF2": [-19.4, -15.9, -13.7, -12.1], "optB88-vdW": [-21.3, -16.9, -14.2, -12.5], "HSE06-D3(BJ)": [-19.5, -15.8, -13.6, -12.1], "ωB97M-V": [-21.2, -17.4, -15.0, -13.3], "spread": [1.9, 1.6, 1.4, 1.2]}, "log10_rate_per_site_per_second": {"r²SCAN+rVV10": [-16.1, -11.7, -8.9, -7.1], "rev-vdW-DF2": [-14.1, -10.7, -8.6, -7.0], "optB88-vdW": [-16.1, -11.7, -9.0, -7.3], "HSE06-D3(BJ)": [-14.2, -10.6, -8.5, -7.0], "ωB97M-V": [-16.0, -12.1, -9.8, -8.1], "spread": [2.0, 1.5, 1.3, 1.1]}}]}, "notes_on_the_results": {"doubts": ["The layer is crowded, in that its weakest molecule gains 1.1 eV less than a lone one in r²SCAN+rVV10. Any one molecule's loss can relieve that, so a fast loss may only thin the layer."]}, "run_times": ["r²SCAN+rVV10 relaxation, with the learned potential PET-MAD choosing the steps, 6 runs (135 to 143 atoms): 54 to 74 s each on 16 vCPUs (AMD EPYC, Intel Xeon).", "r²SCAN+rVV10 single point, with a search for lower electronic states, 9 runs (135 to 143 atoms): 52 to 108 s each on 16 vCPUs (AMD EPYC, Intel Xeon).", "r²SCAN+rVV10 relaxation of a molecule in the DFT code, with the learned potential PET-MAD choosing the steps, 2 runs (2 to 8 atoms): 13 to 40 s each on 8 vCPUs (AMD EPYC).", "r²SCAN+rVV10 single point of a molecule in the DFT code, with a search for lower electronic states, 2 runs (2 to 8 atoms): 18 to 37 s each on 8 vCPUs (AMD EPYC).", "search for the step's paths with the learned potential PET-MAD and D3(BJ) (143 atoms): 4,564 s on 32 vCPUs (AMD EPYC).", "r²SCAN+rVV10 search for saddles and their ends in the DFT code, with the learned potential PET-MAD choosing the steps (143 atoms): 350 s on 16 vCPUs (Intel Xeon).", "anneals by molecular dynamics, and relaxations with a learned potential, and not DFT (135 atoms): 70 s on one shared H100.", "rev-vdW-DF2 single point of a molecule in the DFT code, with a search for lower electronic states, 2 runs (2 to 8 atoms): 10 to 32 s each on 8 vCPUs (AMD EPYC, Intel Xeon).", "optB88-vdW single point of a molecule in the DFT code, with a search for lower electronic states, 2 runs (2 to 8 atoms): 10 to 30 s each on 8 vCPUs (AMD EPYC, Intel Xeon).", "HSE06-D3(BJ) single point of a molecule in the DFT code, with a search for lower electronic states, 2 runs (2 to 8 atoms): 9 to 34 s each on 8 vCPUs (AMD EPYC, Intel Xeon).", "ωB97M-V single point of a molecule in the DFT code, with a search for lower electronic states, 2 runs (2 to 8 atoms): 25 to 98 s each on 8 vCPUs (AMD EPYC, Intel Xeon).", "rev-vdW-DF2 single point, with a search for lower electronic states (141 atoms): 56 s on 16 vCPUs (Intel Xeon).", "optB88-vdW single point, with a search for lower electronic states (141 atoms): 52 s on 16 vCPUs (AMD EPYC).", "HSE06-D3(BJ) single point, with a search for lower electronic states (141 atoms): 14 s on one H200.", "ωB97M-V single point, with a search for lower electronic states (141 atoms): 25 s on one H200.", "rev-vdW-DF2 single points on 4 structures in the DFT code, with a search for lower electronic states (143 atoms): 200 s on 16 vCPUs (AMD EPYC).", "optB88-vdW single points on 4 structures in the DFT code, with a search for lower electronic states (143 atoms): 165 s on 16 vCPUs (AMD EPYC).", "HSE06-D3(BJ) single points on 4 structures in the DFT code, with a search for lower electronic states (143 atoms): 44 s on one H200.", "ωB97M-V single points on 4 structures in the DFT code, with a search for lower electronic states (143 atoms): 154 s on one H200.", "r²SCAN+rVV10 force constants by finite differences in the DFT code, 6 runs (135 to 143 atoms): 85 to 632 s each on 16 vCPUs (AMD EPYC).", "r²SCAN+rVV10 force constants by finite differences in the DFT code, 2 runs (2 to 8 atoms): 25 to 239 s each on 8 vCPUs (AMD EPYC)."]}